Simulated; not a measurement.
{"formula": "Ge4Sb2Te7", "space_group": "R-3m", "property": "band gap", "method": {"name": "HSE06, without phonons or spin–orbit coupling, but for the values that name the coupling", "program": "dft"}, "notes": ["The change that spin–orbit coupling makes to the gap is from HSE06 made self-consistent with it.", "The gap with the coupling is the one to compare with measurement.", "In our tests on 16 gaps under 4 eV, HSE06 with the coupling was 0.2 eV narrower than measured on average, and it can be 1 eV narrower in an ionic crystal.", "The remaining notes are on the crystal's structure and ground state.", "The ground state's two gaps alone don't show whether spin–orbit coupling has inverted the bands."], "caution": "Some of these results are doubtful; see the notes after them.", "values": {"band_gap_eV": 0.54, "gap_type": "direct", "valence_top_at": "Γ", "conduction_bottom_at": "Γ", "least_direct_gap_eV": 0.54, "band_gap_with_spin_orbit_eV": 0.28, "least_direct_gap_with_spin_orbit_eV": 0.28}, "structure": {"cell": {"a": 4.23, "c": 72.338}, "sites": [["Ge", "6c", 0, 0, 0.0708], ["Ge", "6c", 0, 0, 0.3098], ["Sb", "6c", 0, 0, 0.4553], ["Te", "3a", 0, 0, 0], ["Te", "6c", 0, 0, 0.1456], ["Te", "6c", 0, 0, 0.2394], ["Te", "6c", 0, 0, 0.3804]], "relaxed_in": "r²SCAN+rVV10", "starting_structure": "a calculated one, made by putting other elements into a structure from the Materials Project or the Crystallography Open Database and relaxing it with the learned potential PET-OMat"}, "ground_state": {"method": "r²SCAN+rVV10", "program": "dft", "energy_above_hull_meV_per_atom": 27, "band_gap_eV": 0.27, "band_gap_with_spin_orbit_eV": 0.07, "magnetic_order": "none"}, "notes_on_the_results": {"notes": ["In so narrow a gap the coupling may have inverted the bands, which this calculation doesn't check."], "on_the_method": {"known_error": "In our tests on 27 semiconductors to which it gave under 1 eV, HSE06 missed the measured gap by 0.2 eV on average."}}, "run_times": {"this_property": ["HSE06 single point with band energies, 4 runs (13 atoms): from 20 s (25 k-points, bands at 3 k-points) to 48 s (49 k-points, bands at 6 k-points) on 16 vCPUs (AMD EPYC), summing to 2.5 min.", "HSE06+SOC single point (13 atoms, 25 k-points): 2.5 min on 32 vCPUs (Intel Xeon).", "HSE06+SOC single point with band energies, 4 runs (13 atoms, 25 k-points): from 4.2 min (bands at 4 k-points) to 8.2 min (bands at 7 k-points) on 16 vCPUs (Intel Xeon), summing to 24 min.", "Together these used 8.5 vCPU-hours."]}}